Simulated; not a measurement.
{"conductor": "Al3Li (L12)", "fault": "superlattice extrinsic stacking fault on (1 1 1), with the vector 1/3[-1 -1 2] on each of two planes", "series": ["Planar faults in Al3Li (L12)"], "method_of_the_energies": "Plane-wave PAW DFT in our DFT code, at 0 K, without vibrations or spin–orbit coupling. The periodic cell has 80 atoms, and two faults about 23 Å apart, which an inversion makes alike. r²SCAN relaxed its atoms (to 0.015 eV/Å, on a coarser mesh, and without the program's test for saddles) and its third vector. The energies are single points on a mesh of 444 k-points in the whole zone, in 2 layers along the normal, with a Gaussian smearing of 0.15 eV extrapolated to none, and with the search for lower electronic states on. Those in PBEsol and RPBE are on r²SCAN's structures, scaled evenly to each method's own bulk volume. The plane waves fade out smoothly around 450 eV in r²SCAN, 450 eV in PBEsol and 450 eV in RPBE. The fault's energy is the excess over the perfect crystal, on the same k-points in the plane, so that much of their error cancels.", "method_of_the_resistance": "Landauer transmission at zero bias between two semi-infinite perfect crystals, from plane-wave PAW DFT in our DFT code, in r²SCAN, PBEsol and LAK (the meta-GGA of Lebeda, Aschebrock and Kümmel), all on one structure. The junction's potential comes from a slab of 92 atoms, with about 15 Å or more of each crystal, k-points that span 38 Å or more, a Gaussian smearing of 0.1 eV and no search for lower electronic states. The program then solved that slab again with Fermi–Dirac occupations at 300 K, on k-points that it chose for an error of 2% in the resistance (400 inequivalent ones in r²SCAN, where the table of runs counts the first run's). Each crystal's potential comes from a bulk run of its own. The plane waves fade out smoothly around 300 eV in r²SCAN, 300 eV in PBEsol and 570 eV in LAK. The conductance per area, G, is averaged over the electrons' energies at 300 K, with the atoms at rest, and is summed over 962 inequivalent k-points in r²SCAN, which the program refined. With G₁ and G₂ the perfect crystals' ballistic conductances, the specific resistance is 1/G − (1/G₁ + 1/G₂)/2, a formula that takes the arriving electrons' directions to be randomised. 1 fΩ m² is 10⁻¹⁵ Ω m². The junction is one fault of the periodic cell, cut midway to the next on each side, and not relaxed again.", "structure_found_by": "The crystal above each of two neighbouring planes was moved by the vector. r²SCAN relaxed that from a shaken start, in its smallest repeat. So it's the sharp fault, with no search for a wider or rebuilt one.", "tests": "For four faults in Cu, Ru and NiAl, a cell about 1.5 times as long, on finer meshes, changed the energy by under 1% and the resistance by under 3%. On 15 ordered grain boundaries in 11 conductors, 25 Å of each crystal in the slab changed the resistance by at most 0.5%. As a second code, SIESTA with TBtrans repeated 21 of our smaller general boundaries and faults in PBEsol, on the same structures and by the same formula. Of those, 9 had guests, and all were drawn at random. Our DFT code's whole resistance differed from SIESTA's by a median 0.9%, and by at most 19%.", "lab_check": "We found no usable measurement of the resistance of a boundary or fault in such a compound. On elemental metals' clean boundaries this method missed its lab check, as in earlier studies, since real polycrystals resisted up to several times as much. These energies haven't been compared with measurements.", "geometry": {"r²SCAN_lattice_constants_A": [4.001, 4.001, 4.001], "further_slide_as_it_relaxed_A": 0.0}, "energy_J_m2": {"r²SCAN": 0.094, "PBEsol": 0.092, "RPBE": 0.088}, "resistance": {"r²SCAN": {"specific_resistance_fOhm_m2": 0.458, "conductance_per_fOhm_m2": 0.6363, "perfect_crystal's_ballistic_conductance_per_fOhm_m2": 0.898, "percent_of_channels_reflected": 29.1, "program's_estimate_of_the_k_sum's_error_in_the_conductance_percent": 1.3}, "PBEsol": {"specific_resistance_fOhm_m2": 0.433, "conductance_per_fOhm_m2": 0.6575, "perfect_crystal's_ballistic_conductance_per_fOhm_m2": 0.919, "percent_of_channels_reflected": 28.5, "program's_estimate_of_the_k_sum's_error_in_the_conductance_percent": 1.2}, "LAK": {"specific_resistance_fOhm_m2": 0.487, "conductance_per_fOhm_m2": 0.6159, "perfect_crystal's_ballistic_conductance_per_fOhm_m2": 0.88, "percent_of_channels_reflected": 30.0, "program's_estimate_of_the_k_sum's_error_in_the_conductance_percent": 1.3}}, "its_range_across_methods_as_percent_of_their_mean": 11.8, "resistivity_that_one_such_fault_across_a_line_every_10_nm_would_add_uOhm_cm": {"r²SCAN": 4.58, "PBEsol": 4.33, "LAK": 4.87}, "copper_by_the_same_methods": {"of": "the mean of six asymmetric high-angle grain boundaries", "specific_resistance_fOhm_m2": {"r²SCAN": 0.185, "PBEsol": 0.184, "LAK": 0.19}, "this_one's_over_that": {"r²SCAN": 2.5, "PBEsol": 2.4, "LAK": 2.6}}, "the_fault": {"about": "In r²SCAN, against the perfect crystal with as many atoms. An atom is disturbed if its dozen or so nearest neighbours lie, as a root mean square, over 0.28 Å from their places on either side, where one of the wrong element counts as missing.", "repeat's_area_A2": 27.7, "excess_volume_A3_per_A2": 0.02, "disturbed_atoms_per_nm2": 43.3, "thickness_of_their_layer_A": 4.6, "change_in_pairs_within_3.42_A_per_nm2": {"Li–Li": 0.0, "Li–Al": 0.0, "Al–Al": 0.0}, "shortest_distances_A": {"Li–Li": {"here": 4.0, "in_the_bulk": 4.0}, "Li–Al": {"here": 2.83, "in_the_bulk": 2.83}, "Al–Al": {"here": 2.81, "in_the_bulk": 2.83}}, "roomiest_hole's_distance_to_its_atoms_A": {"here": 2.0, "in_the_bulk": 2.0}}, "structure": {"repeat_in_the_plane_A": [[5.6582, 0.0, 0.0], [2.8291, 4.9001, 0.0]], "lower_crystal": {"fills_the_heights_below_A": -1.155, "vectors_A": [[-2.8291, -4.9001, 0.0], [2.8291, -4.9001, 0.0], [0.0, -3.2667, 2.3099]], "atoms_A": [["Li", 5.658, 3.267, -2.31], ["Al", 4.244, 2.45, 0.0], ["Al", 5.658, 4.9, 0.0], ["Al", 7.073, 2.45, 0.0]]}, "atoms_between_A": [["Al", 4.244, 2.45, 0.0], ["Al", 2.829, 0.0, 0.0], ["Al", 1.415, 2.45, 0.0], ["Li", 0.0, 0.0, 0.0], ["Li", 2.83, 1.631, 2.307], ["Al", 7.075, 4.081, 2.311], ["Al", 5.659, 1.632, 2.311], ["Al", 4.245, 4.081, 2.311], ["Al", 2.832, 3.264, 4.616], ["Al", 1.416, 0.811, 4.617], ["Al", 4.247, 0.811, 4.617], ["Li", 5.661, 3.262, 4.624], ["Li", 0.003, -0.006, 6.93], ["Al", 5.661, 4.894, 6.935], ["Al", 4.249, 2.446, 6.935], ["Al", 1.416, 2.444, 6.936], ["Al", 7.071, 4.074, 9.241], ["Al", 5.665, 1.637, 9.241], ["Al", 4.258, 4.075, 9.242], ["Li", 2.835, 1.628, 9.251], ["Al", 4.251, 2.443, 11.562], ["Al", 5.666, 4.893, 11.562], ["Al", 1.422, 2.443, 11.562], ["Li", 2.837, 4.893, 11.562], ["Li", 5.667, 3.258, 13.873], ["Al", 4.245, 0.811, 13.882], ["Al", 1.432, 0.812, 13.883], ["Al", 2.837, 3.249, 13.883], ["Al", 4.253, 2.44, 16.188], ["Al", 5.67, 4.892, 16.188], ["Al", 1.428, 2.441, 16.188], ["Li", 2.841, 4.891, 16.193], ["Li", 2.841, 1.623, 18.499], ["Al", 7.086, 4.075, 18.506], ["Al", 4.255, 4.075, 18.507], ["Al", 5.67, 1.621, 18.508], ["Al", 1.427, 0.805, 20.813], ["Al", 2.843, 3.255, 20.813], ["Al", 4.257, 0.805, 20.813], ["Li", 5.672, 3.255, 20.816], ["Al", 4.258, 2.437, 23.124], ["Al", 5.672, 4.887, 23.124], ["Al", 1.429, 2.437, 23.124], ["Li", 2.843, 4.887, 23.124]], "upper_crystal": {"fills_the_heights_above_A": 24.279, "vectors_A": [[-2.8291, -4.9001, 0.0], [2.8291, -4.9001, 0.0], [0.0, -3.2667, 2.3099]], "atoms_A": [["Li", 5.672, 3.254, 20.814], ["Al", 4.258, 2.437, 23.124], ["Al", 5.672, 4.887, 23.124], ["Al", 7.087, 2.437, 23.124]]}}, "run_times": ["r²SCAN relaxation of the bulk, in our DFT code (4 atoms): 6 s on one H100.", "r²SCAN relaxation of the faulted cell, in our DFT code (80 atoms): 110 s on 16 vCPUs (Intel Xeon).", "r²SCAN single points of the grains' perfect crystals, in our DFT code, 2 runs (4 atoms): 19 to 123 s each on 16 vCPUs (AMD EPYC 9755, Intel Xeon).", "r²SCAN single point of the bicrystal, in our DFT code (80 atoms): 534 s on 32 vCPUs (Intel Xeon).", "PBEsol relaxation of the bulk, in our DFT code (4 atoms): 7 s on one H100.", "PBEsol single point of the bicrystal, in our DFT code (80 atoms): 232 s on 32 vCPUs (Intel Xeon).", "PBEsol single points of the grains' perfect crystals, in our DFT code (4 atoms): 104 s on 16 vCPUs (Intel Xeon 6975P-C).", "RPBE relaxation of the bulk, in our DFT code (4 atoms): 7 s on one H100.", "RPBE single point of the bicrystal, in our DFT code (80 atoms): 248 s on 32 vCPUs (Intel Xeon).", "RPBE single points of the grains' perfect crystals, in our DFT code (4 atoms): 51 s on 16 vCPUs (AMD EPYC).", "r²SCAN transmission in our DFT code (92 atoms): 59 s on one H100.", "PBEsol transmission in our DFT code (92 atoms): 44 s on one H100.", "LAK transmission in our DFT code (92 atoms): 220 s on one H100."]}